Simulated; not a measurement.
{"formula": "Ca4N2Te", "space_group": "Cmcm", "property": "orbital make-up of the electronic states", "method": {"name": "r²SCAN, with Löwdin's projections of the states", "program": "our DFT code", "known_error": "In our tests on 61 crystals, our DFT code and VASP agreed within 0.05 eV on a centre and 1 point on a share nine times in ten, but another choice of orbitals often changes a share by 10 to 60% of itself, and typically moves a centre by 0.1 eV, or by 0.3 for an early metal's d and 0.7 for a metal's p."}, "notes": ["Our DFT code projects the states on free atoms' orbitals, made orthogonal by Löwdin's method, and our own script averages over energy, so counts and shares are approximate.", "A shell's centre is the mean energy of the middle 80% of its filled states, over all its element's atoms, and its marks are the means around their 10% and 90% points. Its count includes its share of the bonds, so a formally empty shell has one too.", "What a shell has below the lowest energy that is counted, as in the 2s bands of N, O and F, is left out, so its count can be short.", "Energies are from the valence-band top, and states are counted down to −12 eV, or −17 for Te 5s. A shell may have gaps between its marks, so its centre is a mean and needn't be a level. Weight in a distant band can pull a mark far out, and the centre too.", "The shares of the highest filled and the lowest empty state are means over any states that are degenerate with them. Those within 0.3 eV can differ, since a flatter band nearby can outweigh that state.", "The rest of the states lies in shells that aren't named, such as most elements' outer s, or in no orbital, as between the atoms. Most metals' empty p shells aren't projected on, so their neighbours' counts and shares take in part of that weight.", "The empty d shell of Ca is projected on for the shares, and not for the counts.", "The d shell of Ca is wide enough to take in part of the neighbours' states, so its weight in the filled states can be too high.", "These states are calculated without spin–orbit coupling, which would split Te 5p."], "caution": "The crystal's structure or ground state is in some doubt; see the notes after the results.", "structure": {"cell": {"a": 3.84, "b": 12.385, "c": 12.521}, "sites": [["Ca", "4a", 0, 0, 0], ["Ca", "4c", 0, 0.4212, 0.25], ["Ca", "8f", 0, 0.2596, 0.5946], ["N", "8f", 0, 0.3607, 0.0674], ["Te", "4c", 0, 0.1109, 0.25]], "relaxed_in": "r²SCAN", "starting_structure": "a calculated one from the Alexandria database"}, "values": {"filled_shells": {"N 2p": {"electrons_per_atom": 4.9, "centre_eV": -0.66, "lower_mark_eV": -1.4, "upper_mark_eV": -0.2}, "Te 5s": {"electrons_per_atom": 1.8, "centre_eV": -10.88, "lower_mark_eV": -11.1, "upper_mark_eV": -10.2}, "Te 5p": {"electrons_per_atom": 5.3, "centre_eV": -2.53, "lower_mark_eV": -3.4, "upper_mark_eV": -0.8}}, "shares_within_0.3_eV_of_the_valence_band_top_percent": {"N 2p": 75, "Ca 3d": 17, "Te 5p": 5, "the rest": 4}, "shares_within_0.3_eV_of_the_conduction_band_bottom_percent": {"Ca 3d": 54, "N 2p": 10, "Te 5p": 3, "Te 5s": 3, "the rest": 30}, "shares_of_the_highest_filled_state_percent": {"N 2p": 75, "Te 5p": 17, "Ca 3d": 5, "the rest": 4}, "shares_of_the_lowest_empty_state_percent": {"Ca 3d": 47, "N 2p": 7, "Te 5s": 5, "Te 5p": 3, "the rest": 38}}, "ground_state": {"method": "r²SCAN", "program": "our DFT code", "energy_above_hull_meV_per_atom": 103, "magnetic_order": "none"}, "notes_on_the_results": {"notes": ["The remaining notes are on the crystal's structure and ground state.", "Without spin–orbit coupling, a narrow gap in r²SCAN of a compound of Sb, Te, Hg or Tl can be too wide as well as too narrow."]}, "run_times": {"this_property": ["Our DFT code, r²SCAN single point with density of states, 2 runs (14 atoms, 147 k-points, 1,125-point k-mesh for the density of states): 28 to 38 s each on 16 vCPUs (AMD EPYC).", "Of these, the runs added for the analysis of the shells (methods run: r²SCAN) used 7.5 vCPU-minutes.", "Of these, the runs added for the analysis of the band edges (methods run: r²SCAN) used 10 vCPU-minutes.", "A calculation may also rest on runs that weren't added for it."]}}